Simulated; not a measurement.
{"material": "amorphous Zr₆₇W₂₁Si₁₂", "nominal_atomic_percent": {"Si": 12.0, "W": 21.0, "Zr": 67.0}, "how_its_cells_were_made": "The learned potential PET-MAD-S 1.6 cooled 6 melts of about 100 atoms (starting temperature 2600 to 3000 K) at 29 to 33 K/ps, with its pressure corrected to DFT's, to 45% of their starting temperature, and then to 300 K in a few ps. VASP, in r²SCAN at one k-point, without spin, then relaxed each glass's atoms and volume at 0 K. So fast a quench leaves more disorder than a real glass has, and the composition may really crystallise or unmix.", "cell": "Number 1 of 6. One cell's values scatter about the glass's.", "atoms_in_the_cell": {"Si": 12, "W": 21, "Zr": 67}, "structure": {"method": "A learned potential's quench, relaxed in r²SCAN by VASP.", "cubic_cell_side_angstrom": 12.704, "positions_angstrom": {"Si": [[1.55, 8.04, 9.54], [3.12, 4.6, 1.83], [4.81, 4.43, 10.91], [10.13, 0.16, 5.73], [9.78, 1.89, 11.12], [11.2, 4.69, 2.12], [7.25, 10.73, 12.46], [7.95, 10.34, 9.06], [9.68, 7.76, 3.86], [3.94, 5.6, 7.02], [9.01, 7.14, 11.35], [0.53, 8.26, 2.06]], "W": [[4.1, 2.89, 6.42], [11.26, 2.66, 6.31], [0.62, 4.14, 6.4], [0.86, 5.65, 1.51], [10.84, 11.81, 3.25], [6.64, 9.3, 7.17], [6.47, 10.87, 2.18], [6.82, 6.01, 10.17], [5.46, 4.31, 8.5], [1.35, 8.85, 4.86], [3.3, 9.63, 10.64], [0.59, 5.67, 9.58], [8.46, 2.3, 5.55], [5.52, 11.2, 8.94], [11.99, 10.89, 5.54], [6.06, 6.86, 7.82], [11.55, 9.27, 3.51], [5.88, 1.44, 5.07], [1.99, 11.31, 5.86], [4.39, 2.97, 3.38], [12.55, 0.37, 1.53]], "Zr": [[1.12, 11.06, 2.93], [6.7, 1.98, 7.82], [1.74, 1.45, 11.24], [2.41, 12.01, 9.35], [6.21, 4.47, 5.51], [9.24, 3.43, 0.59], [12.24, 0.11, 7.84], [3.76, 10.13, 3.43], [4.44, 7.75, 5.46], [10.36, 2.06, 3.19], [8.27, 4.54, 7.73], [4.84, 12.04, 11.7], [8.02, 12.69, 3.7], [11.51, 7.73, 9.9], [1.44, 6.81, 7.04], [0.0, 0.76, 4.63], [9.53, 9.83, 11.29], [7.21, 2.97, 10.64], [9.96, 4.63, 4.89], [7.1, 0.76, 0.55], [1.37, 7.76, 12.22], [11.84, 10.33, 0.67], [2.85, 5.02, 4.64], [11.65, 12.69, 10.98], [4.43, 6.47, 12.67], [11.16, 5.32, 7.7], [2.23, 1.86, 1.54], [12.28, 2.89, 9.49], [12.06, 2.61, 0.24], [0.58, 3.42, 3.56], [8.79, 7.77, 8.63], [7.65, 12.24, 6.99], [9.06, 9.92, 1.97], [11.77, 5.35, 12.0], [2.51, 3.91, 8.75], [7.17, 2.9, 2.89], [11.19, 8.16, 6.24], [8.5, 5.73, 2.65], [5.54, 11.07, 5.12], [6.12, 8.94, 10.41], [1.98, 11.36, 12.6], [4.88, 2.97, 0.48], [5.48, 5.65, 2.79], [4.46, 9.49, 0.55], [10.73, 7.41, 1.13], [10.33, 10.73, 8.08], [7.23, 8.03, 0.57], [7.26, 5.19, 12.7], [7.78, 12.58, 10.38], [3.02, 0.66, 4.41], [4.52, 1.79, 9.96], [9.63, 4.66, 10.33], [1.68, 1.63, 7.05], [2.08, 4.46, 11.84], [3.0, 7.39, 2.62], [3.81, 6.67, 9.7], [9.79, 0.06, 0.67], [0.22, 10.27, 10.47], [3.69, 9.39, 7.8], [9.03, 10.16, 5.18], [6.59, 8.54, 3.53], [0.63, 9.79, 7.73], [9.62, 1.63, 8.4], [7.96, 7.02, 5.75], [4.83, 0.22, 2.25], [12.45, 6.44, 4.04], [4.29, 0.12, 7.2]]}}, "density": {"method": "The volume that VASP's r²SCAN gave after the learned potential's quench.", "known_error": "Against 31 measured amorphous metals it was 3% high on average, and its root-mean-square error in a change was 9%.", "g_per_cm3": 8.35}, "resistivity": {"method": "Calculated by the Kubo–Greenwood formula, in r²SCAN without spin, by our plane-wave PAW DFT code, at 500 eV on a shifted 3×3×3 mesh. The formula's delta function is broadened to a half-width of 0.1 eV at 1/e of its height. The conductivity is averaged over the axes. The structure is VASP's relaxed one, with no thermal motion, so the temperature enters only by the Fermi function. Spin–orbit coupling, localisation beyond the cell, and a real sample's impurities, voids and surfaces are left out.", "known_error": "It narrowly missed our bar on 93 measured amorphous metals with under 40% of Mn, Fe and Co. It was about 10% low on average, and the root-mean-square error of the logarithm was 26% (32% among films), against 53% for one constant. By a split made afterwards, the 71 that are based on transition metals give 21% against 28%, with 83% of clearly different pairs in the right order, where our bar is 85%. All ten that measure over 300 µΩ cm came out at 0.4 to 0.7 of that. Only one of the 93 held nitrogen, and none was a boride or phosphide of an early transition metal.", "cautions": ["Some of these results are doubtful; see the notes after them."], "at_300_k_microohm_cm": 164.0, "at_other_broadenings_microohm_cm": {"0.05 eV": 172.0, "0.2 eV": 160.0, "0.4 eV": 155.0}, "notes_on_the_results": {"cautions": ["In this cell, the program found no broadening at which the conductivity is level at 300 K.", "Among the checked alloys that were calculated at 100 to 200 µΩ cm, one constant did as well as this method (22%), so a small difference from another such alloy may not be real."]}}, "density_of_states": {"method": "Our sums over the same levels, in r²SCAN without spin, by our plane-wave PAW DFT code, each broadened by exp(−x²/s²) with s = 0.15 eV, and counting both spins.", "known_error": "It wasn't checked against measurements. A measured Sommerfeld coefficient is larger than the bare one, by the electrons' coupling to vibrations and spins.", "at_the_fermi_level_per_ev_and_atom": 0.91}, "run_times": ["r²SCAN ground state and Kubo–Greenwood sums in our DFT code (100 atoms): 321 s on 16 vCPUs (AMD EPYC)."]}